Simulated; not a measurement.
{"title": "Diffusion of Y through CuAl₂, by Al vacancies", "series": ["Guests in CuAl₂, on the Al site", "Y in intermetallic compounds, on a host atom's site"], "method": "Plane-wave PAW DFT in our DFT code, in a neutral periodic cell of the ideal crystal, of fixed size, at 0 K, with no zero-point energy or spin–orbit coupling. The learned potential PET-MAD-S 1.6 proposed starting structures, and gives none of the values. r²SCAN relaxed them with quicker settings: a 2×2×2 k-mesh, a smearing of 0.2 eV, coarser grids, larger cores for a host's late metals, and plane waves that fade out around 390 eV. r²SCAN's energies are single points at those structures, on a 6×6×5 mesh (interpolated from a coarser one) with that cutoff at 450 eV and a search for lower electronic and magnetic states, and are extrapolated from a smearing of 0.1 eV to none. PBEsol, RPBE and optB86b-vdW gave single points on the coarse mesh, with spin only where r²SCAN has moments and with those structures stretched to each one's own lattice, and take r²SCAN's correction for the mesh.", "search": "The potential found 22 forms and tried 82 paths between them. r²SCAN then made 20 relaxations, screened the saddles that could matter by single points, and made 17 climbing-image elastic bands, from bent starts. No saddle's vibrations were calculated. The search allows one vacancy, within 5.9 Å of the guest, and at most one host atom on a wrong site, so it leaves out clusters of vacancies. This is diffusion through the perfect lattice, while in a real film grain boundaries are often much faster.", "definitions": "The migration barrier is the highest saddle of the lowest path found on which the guest can travel without end, over the defect's lowest form. The pair has to travel as a whole, so the vacancy must also get round the guest, or leave it and come back. A binding energy is positive where the two attract. The activation energies are the highest saddle over the lone guest on its site, with and without the cost of making the vacancy, and hold at low temperature while few guests are paired. But where a vacancy costs less than the binding energy, most guests on these sites are paired in equilibrium, so the one with equilibrium vacancies counts from the pair, and equals the migration barrier. Clusters aren't allowed for. A guest that prefers another sort of site has to pay that difference too. A removed host atom goes to a reservoir at either of two limits. Each is where the host meets that pure element (face-centred cubic Cu; face-centred cubic Al) or, if that comes first, where the other element's vacancies cost nothing. Each method has its own limits, which are named as in r²SCAN. These are outer bounds, which ignore antisites, the host's other compounds and any that the guest would form. A relaxation volume is by how much the defect would swell the crystal at a fixed shape (which the bulk modulus also assumes), and directions are on the conventional cell's three axes.", "known_errors": "Against measurements, the main method's activation energies with equilibrium vacancies, taken at a pure element's chemical potential or midway between the two and not at these records' narrower limits, were 51% off on average (2.25 eV, and at worst 101% too high, for Mo in MoSi₂) for 10 cases in TiC, ZrC, NbC, NiAl, MoSi₂, TiSi₂, CoSi₂ and TiN, and 9 were too high. That misses our mark for the values. The other functionals erred alike. The cell's size and the search's limits explain a part. The rest, which wasn't tested, is probably that real samples are off stoichiometry, and diffuse by clusters of defects or along boundaries. So diffusion in a real film may be many decades faster. The barrier wasn't checked apart from the other terms. In tests, a final mesh 1.6 times as dense moved 9 barriers by 0.01 eV on average (0.4% of their size, and 0.03 eV at most), and 21 vacancies' formation energies by 0.03 eV on average (1.4% of their size, and 0.13 eV at most). Cells of twice the size moved 14 barriers by 0.09 eV on average (3.0% of their size, and 0.39 eV at most), and 12 vacancies' formation energies by 0.07 eV on average (2.3% of their size, and 0.29 eV at most). VASP in our DFT code's place moved 7 barriers by 0.01 eV on average (0.3% of their size, and 0.02 eV at most), and 4 vacancies' formation energies by 0.01 eV on average (0.3% of their size, and 0.02 eV at most). The search can miss a lower path or form. Of 53 routes that a test searched again, twice as hard and with other potentials, 4 ended with a saddle or a resting form over 0.1 eV lower, and 2 with one that much higher, by up to 23% of the barrier. Binding energies are less sure in proportion. The denser mesh moved 7 of them by 0.03 eV on average (9% of their size, and 0.06 eV at most), and the larger cells moved 10 by 0.04 eV (10%, and 0.14 eV at most).", "doubts": ["Some of these results are doubtful; see the notes after them."], "host": {"name": "CuAl₂", "structure": "the θ phase", "space_group": "I4/mcm (140)", "r²SCAN lattice constants, Å": [6.001, 6.001, 4.801], "r²SCAN bulk modulus, GPa": 114, "supercell": "96 sites, at least 12 Å from their images", "formation energy, eV per atom": {"r²SCAN": -0.16, "PBEsol": -0.17, "RPBE": -0.15, "optB86b-vdW": -0.16}, "r²SCAN mean Bader charges, e": {"Cu": -2.1, "Al": 1.06}, "r²SCAN chemical potentials, in eV from the pure elements'": {"Cu-rich": {"Cu": 0.0, "Al": -0.24}, "Al-rich": {"Cu": -0.48, "Al": 0.0}}}, "values": {"migration barrier, eV": {"r²SCAN": 2.04, "PBEsol": 2.06, "RPBE": 1.89, "optB86b-vdW": 1.91}, "vacancy's formation energy, eV": {"against pure Al": {"r²SCAN": 1.33, "PBEsol": 1.5, "RPBE": 1.3, "optB86b-vdW": 1.4}, "Cu-rich": {"r²SCAN": 1.09, "PBEsol": 1.24, "RPBE": 1.07, "optB86b-vdW": 1.16}, "Al-rich": {"r²SCAN": 1.33, "PBEsol": 1.5, "RPBE": 1.3, "optB86b-vdW": 1.4}}, "activation energy with equilibrium vacancies, eV": {"Cu-rich": {"r²SCAN": 2.04, "PBEsol": 2.06, "RPBE": 1.89, "optB86b-vdW": 1.91}, "Al-rich": {"r²SCAN": 2.04, "PBEsol": 2.06, "RPBE": 1.89, "optB86b-vdW": 1.91}}, "binding energy of the lowest pair, eV": {"r²SCAN": 1.56, "PBEsol": 1.58, "RPBE": 1.4, "optB86b-vdW": 1.46}, "activation energy at a fixed concentration of vacancies, eV": {"r²SCAN": 0.48, "PBEsol": 0.48, "RPBE": 0.49, "optB86b-vdW": 0.46}, "the path's highest hop that moves the guest": {"in which": "the guest moves 2.77 Å", "its top over the lowest pair, eV": {"r²SCAN": 1.88, "PBEsol": 1.76, "RPBE": 1.7, "optB86b-vdW": 1.72}}, "directions": "That barrier is for travel along [0 0 1] or any equivalent. A vacancy that goes further than 5.9 Å from the guest wasn't tried, and might open more directions at that barrier.", "migration barrier within the (1 1 0) plane or any equivalent (an upper bound), eV": {"r²SCAN": 2.17, "PBEsol": 2.12, "RPBE": 1.97, "optB86b-vdW": 2.0}, "migration barrier in all three dimensions (an upper bound), eV": {"r²SCAN": 2.62, "PBEsol": 2.62, "RPBE": 2.31, "optB86b-vdW": 2.39}, "agreement": "r²SCAN, PBEsol, RPBE and optB86b-vdW put the migration barrier from 1.89 to 2.06 eV, a spread of 8% of r²SCAN's value."}, "rates": {"about": "Each is log₁₀ of a rate in s⁻¹, as ν exp(−E/kT) with that functional's energy. ν is 4 THz, the frequency in a sine-shaped well of the limiting hop's r²SCAN height, length and mass. That leaves out the entropy and the number of equivalent hops, which can add two or more decades, and an error of 0.1 eV is 0.75 decades at 400 °C.", "one pair's passages over the highest saddle": {"100 °C": {"r²SCAN": -15.0, "PBEsol": -15.2, "RPBE": -13.0, "optB86b-vdW": -13.2}, "400 °C": {"r²SCAN": -2.7, "PBEsol": -2.8, "RPBE": -1.6, "optB86b-vdW": -1.7}, "800 °C": {"r²SCAN": 3.0, "PBEsol": 2.9, "RPBE": 3.7, "optB86b-vdW": 3.6}}}, "the lowest form, in r²SCAN": {"form": "The guest lies off the sites, 1.35 Å from the nearest. Empty sites: Al (1.3 Å from the guest), Al (1.4 Å from the guest).", "guest's nearest atoms' distances, Å": {"Al": [2.93, 2.93, 2.93, 2.93, 3.05, 3.05, 3.56, 3.56, 3.56, 3.56], "Cu": [3.19, 3.19, 3.19, 3.19, 3.19, 3.19, 3.19, 3.19]}, "guest's moment, μB": 0.0, "relaxation volume, Å³": 1.1, "atoms around the guest (x y z from it, Å)": "Al 0.98 0.98 -2.58; Al -0.98 -0.98 2.58; Al 0.98 0.98 2.58; Al -0.98 -0.98 -2.58; Al 2.16 2.15 0.00; Al -2.16 -2.16 0.00; Cu 0.07 2.96 -1.20; Cu 0.07 2.96 1.20; Cu -2.96 -0.07 1.20; Cu -2.96 -0.07 -1.20; Cu 2.96 0.07 -1.20; Cu 2.96 0.07 1.20; Cu -0.07 -2.96 -1.20; Cu -0.07 -2.96 1.20"}, "the highest saddle, in r²SCAN": {"on a hop in which": "an atom of Al moves 2.56 Å", "guest's nearest atoms' distances, Å": {"Cu": [2.87, 2.87, 2.88, 2.88, 3.7, 3.7, 3.7, 3.7], "Al": [2.93, 2.98, 2.98, 2.99, 2.99, 3.06, 3.06, 3.19, 3.2, 3.71, 3.71]}, "guest's moment, μB": 0.0, "relaxation volume, Å³": 14.4, "atoms around the guest (x y z from it, Å)": "Cu -0.56 -2.54 -1.21; Cu 2.54 0.56 -1.21; Cu -0.55 -2.54 1.23; Cu 2.54 0.55 1.23; Al -2.07 2.07 0.00; Al -1.47 -0.45 -2.55; Al 0.45 1.47 -2.55; Al -1.48 -0.46 2.55; Al 0.46 1.48 2.55; Al 1.59 2.61 0.01; Al -2.61 -1.59 0.01; Al 1.50 -1.50 -2.39; Al 1.48 -1.48 2.42"}, "path": {"about": "Energies here are r²SCAN's with the quicker settings, over form A, which is the lowest with the final ones. These hops can be repeated without end, and each round advances the guest by 2.4 Å along [0 0 1] on average.", "forms": {"A": {"energy, eV": 0.0, "form": "The guest lies off the sites, 1.35 Å from the nearest. Empty sites: Al (1.3 Å from the guest), Al (1.4 Å from the guest)."}, "B": {"energy, eV": 1.5, "form": "The guest is on a site of Al, 0.23 Å from its centre. Empty site: Al (2.8 Å from the guest)."}, "C": {"energy, eV": 1.6, "form": "The guest is on a site of Al, 0.63 Å from its centre. Empty or shared sites: Al (2.1 Å from the guest), Al (5.4 Å from the guest). An atom of Al (2.9 Å from the guest) lies off the sites, 2.42 Å from an atom of Cu."}, "D": {"energy, eV": 1.54, "form": "The guest is on a site of Al, 0.57 Å from its centre. Empty or shared sites: Al (2.1 Å from the guest), Al (6.4 Å from the guest). An atom of Al (2.9 Å from the guest) lies off the sites, 2.42 Å from an atom of Cu."}}, "hops": [{"from": "B", "to": "C", "in which": "an atom of Al moves 2.81 Å", "top, eV": 2.07}, {"from": "C", "to": "D", "in which": "an atom of Al moves 2.56 Å", "top, eV": 2.12}, {"from": "D", "to": "C", "in which": "an atom of Al moves 2.56 Å", "top, eV": 2.12}, {"from": "C", "to": "B", "in which": "an atom of Al moves 2.81 Å", "top, eV": 2.07}, {"from": "B", "to": "B", "in which": "the guest moves 2.77 Å", "top, eV": 1.9}]}, "notes_on_the_results": {"doubts": ["A host atom's hop limits the path, and atoms can take wrong sites well under its top. Cycles with two host atoms on wrong sites weren't tried, so the barrier is an upper bound."]}, "run_times": ["r²SCAN relaxation of the perfect supercell, in our DFT code (96 atoms): 31 s on 16 vCPUs (AMD EPYC).", "r²SCAN single points at the full cutoff, on the fine mesh with a search for lower electronic states, and on the coarse mesh, in our DFT code, 2 runs (95 to 96 atoms): 381 to 420 s each on 16 vCPUs (AMD EPYC).", "single points in PBEsol, RPBE, optB86b-vdW, in our DFT code, 2 runs (95 to 96 atoms): 53 to 61 s each on 8 vCPUs (AMD EPYC).", "relaxations of a reference crystal or molecule in each functional, in our DFT code, 8 runs (1 to 6 atoms): 5 to 119 s each on 8 vCPUs (AMD EPYC).", "a search for forms and paths with the learned potential PET-MAD-S 1.6, which only proposes structures (95 atoms): 498 s on 8 vCPUs (Intel Xeon).", "a stretch of the search for the lowest path, which is many r²SCAN relaxations and elastic bands, in our DFT code (95 atoms): 185 s on one H100.", "r²SCAN single points at the full cutoff, on the fine mesh with a search for lower electronic states, and on the coarse mesh, in our DFT code, 9 runs (95 to 96 atoms): 24 to 30 s each on one H100.", "single points in PBEsol, RPBE, optB86b-vdW, in our DFT code, 2 runs (95 to 96 atoms): 18 to 35 s each on one H100.", "a search for single sites' forms with the learned potential PET-MAD-S 1.6, which only proposes structures, 2 runs (95 to 96 atoms): 85 to 171 s each on 4 vCPUs (Intel Xeon).", "r²SCAN relaxations of one site, in our DFT code, 2 runs (95 to 96 atoms): 47 to 64 s each on 8 vCPUs (AMD EPYC, Intel Xeon)."]}